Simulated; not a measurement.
{"formula": "Pa7Te", "space_group": "Fm-3m", "property": "Bader charges", "method": {"name": "r²SCAN, with Bader's analysis of the density", "program": "our DFT code", "known_error": "In our tests on over 100 crystals, our DFT code's and VASP's mean charges of an element differed by 0.01 e in the median, and by about 0.3 e at most, in perchlorates, where our DFT code's match a calculation with all the electrons."}, "notes": ["Sites are numbered by element in the order of the structure's list, and are given only where an element's atoms differ by 0.05 e or more.", "A Bader charge is not an oxidation state: in a salt it's usually smaller, and in an alloy it also counts how the atoms share the space.", "Our own script averages the atoms' charges, and gives any maximum of the density on a bond between two like atoms of a non-metal or metalloid to those atoms.", "Electrons between the atoms, as in an electride, count as an atom's unless the density has a maximum there.", "The values leave out spin–orbit coupling.", "The remaining notes are on the crystal's structure and ground state.", "Few compounds of Pa have been made, so a missing competing phase is likelier than usual.", "DFT can miss strong correlation in the 5f bands of protactinium, so the real states at the Fermi level may be quite different."], "values": {"mean_charges_e": {"Pa": 0.16, "Te": -1.13}, "charges_of_unlike_sites_e": {"Pa1": -0.14, "Pa2": 0.21}, "mean_basin_volumes_Å3": {"Pa": 24.2, "Te": 25.8}}, "structure": {"cell": {"a": 9.209}, "sites": [["Pa", "4a", 0, 0, 0], ["Pa", "24d", 0, 0.25, 0.25], ["Te", "4b", 0.5, 0.5, 0.5]], "relaxed_in": "r²SCAN", "starting_structure": "a calculated one from the Alexandria database"}, "ground_state": {"method": "r²SCAN", "program": "our DFT code", "energy_above_hull_meV_per_atom": 0, "magnetic_order": "none"}, "run_times": {"this_property": ["Our DFT code, r²SCAN single point with Bader charges (8 atoms, 8×8×8 k-mesh): 43 s on 4 vCPUs (Intel Xeon)."]}}